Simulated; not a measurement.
{"material": "P-6m2 WC(10-10) on P6₃/mmc Ho(10-10)", "family": "joints between two conductors", "design": {"substrate": "Ho", "film": "WC", "fit": 1}, "method": "One abrupt interface between two stoichiometric slabs in vacuum, at 0 K, with the film strained to the substrate. Indices are on the axes of each space group's standard setting. Each crystal was relaxed beforehand in r²SCAN+rVV10 in VASP. The learned potential PET-MAD ranked its faces and endings, and with D3 chose the arrangement, and but for magnetic metals and some other magnets set the film's thinning and inner displacements and each slab's far face, which DFT holds as they are. r²SCAN+rVV10 in our DFT code (PAW, 480 eV, dipole correction) relaxed up to 6 Å on each side of the interface, and the same atoms of each slab alone, for up to three pairs of endings. The values are those of the pair with the highest work of separation less the cost of its two cuts, which is the potential's less what the bare slabs gain in DFT.", "check_against_measurements": {"summary": "The works were compared with published values for 30 pairs. The 6 pairs of solid elements, whose values rest on estimated surface energies, were 0.27 J/m² off (root mean square), but the 24 of a metal on a carbide, nitride or boride, mostly measured as liquid drops and then raised by 28% (the median by which the solid metals' calculated surface energies exceed their liquids' measured surface tensions), were 1.3 J/m² too high on average, and their differences hardly beat predicting none (1.15 against 1.26 J/m²). The work functions of 41 faces, nearly all of elements, were 0.31 eV off, and 0.11 eV too low on average. Works between other compounds, and the distance, are unchecked. About a fifth of the library was added after this comparison: most of its magnets, ordered alloys and semimetals, every crystal of over 24 atoms, and those with Pr, Nd or a noble gas.", "properties": {"work of separation": {"bar": "missed, with an error in a change of 1.18 J/m², against a bar of 0.45 and 1.44 for predicting no change", "least_change_taken_as_resolved": "1.45 J/m²"}, "contact potential": {"bar": "missed, with an error in a change of 0.41 eV, against a bar of 0.30 and 0.82 for predicting no change", "least_change_taken_as_resolved": "0.45 eV"}}}, "known_limit": "Where our DFT code holds a lanthanide's 4f shell in the core, it uses pslibrary's PAW files with an added f projector. That projector was set by agreement with VASP, so a repeat in VASP isn't wholly independent.", "warnings": ["The 4f electrons of Ho are held in the core, as for a trivalent atom, by pslibrary's PAW files with an added f projector that was set by agreement with VASP.", "Nothing tests how far the two crystals would react in time, or whether this interface could be grown. Other faces, endings or oxygen contents can give very different values."], "substrate": {"formula": "Ho", "space_group": "P6_3/mmc", "lattice_lengths_A": [3.595, 3.595, 5.544], "face": "(10-10)", "cells_in_the_ending": 1, "outer_planes_before_relaxing": "Ho, Ho at 1.0 Å", "bare_work_function_eV": 3.52}, "film": {"formula": "WC", "space_group": "P-6m2", "lattice_lengths_A": [2.905, 2.905, 2.833], "face": "(10-10)", "cells_in_the_ending": 1, "outer_planes_before_relaxing": "C, W at 0.8 Å, C at 2.5 Å", "on_the_relaxed_bare_face": "each element's outermost atom lies at a depth of 0.0 Å for C and 0.6 Å for W", "note": "The lattice lengths are the unstrained crystal's, and the bare levels the strained film's.", "bare_work_function_eV": 5.41}, "fit": "7 cells of WC(10-10) on 3 of Ho(10-10), with [2-423] along [1-21-3], in 59.8 Å² and 94 atoms; the film is strained by +4.2% and −0.4% in the plane and −1.0% along its normal", "values": {"work_of_separation_J_per_m2": 3.88, "shortest_distance_across_A": 2.43, "contact_potential_eV": 1.9}, "standard_errors": {}, "definitions": {"work_of_separation_J_per_m2": "The energy to part the interface into two relaxed slabs, with the film still strained.", "shortest_distance_across_A": "The shortest distance between an atom of the substrate and one of the film.", "contact_potential_eV": "The film's work function less the substrate's, on the bare faces that join."}, "search": ["the learned potential PET-MAD, with D3's dispersion, relaxed 32 placings, and has a work of separation of 3.83 J/m² for this one", "Ho ends, before relaxing and in one cell of its face, in Ho, Ho at 1.0 Å", "WC ends, before relaxing and in one cell of its face, in C, W at 0.8 Å, C at 2.5 Å", "the potential has no spin, and was given Y in place of Ho"], "other_endings": [], "bonding": "shortest distance across 2.43 Å (C–Ho, the film's atom first); contacts within 1.17 times their covalent radii and 0.7 Å of both atoms' shortest: C–Ho 30.1 per nm² at 2.43–3.12 Å, W–Ho 11.7 per nm² at 2.68–3.24 Å", "structure": {"cell_A": [[3.595, 5.544, 0.0], [-7.189, 5.544, 0.0], [0.0, 0.0, 35.84]], "symbols": "Ho Ho Ho Ho Ho Ho Ho Ho Ho Ho Ho Ho Ho Ho Ho Ho Ho Ho Ho Ho Ho Ho Ho Ho W C W C W C W C W C W C W C W C W C W C W C W C W C W C W C W C W C W C W C W C W C W C W C W C W C W C W C W C W C W C W C W C W C W C W C", "substrate_atoms": 24, "positions_from_the_learned_potential_A": [[-1.81, 9.7, 6.59], [-3.61, 6.92, 7.71], [-3.6, 4.16, 9.69], [-1.8, 6.93, 10.78], [-1.8, 9.7, 13.06], [-3.59, 6.93, 13.85], [-3.4, 4.31, 16.37], [-1.69, 7.14, 16.68], [1.79, 4.16, 6.59], [-0.01, 1.38, 7.71], [-3.6, 9.7, 9.69], [-5.4, 6.93, 10.78], [1.81, 4.13, 12.94], [-0.04, 1.41, 13.87], [-3.79, 9.56, 16.36], [-5.49, 6.73, 16.69], [-1.81, 4.16, 6.59], [-0.01, 6.92, 7.71], [-0.01, 4.16, 9.69], [1.79, 6.93, 10.78], [-1.81, 4.18, 12.95], [0.05, 6.89, 13.87], [0.01, 4.17, 16.32], [-1.79, 1.4, 16.84], [-0.75, 5.37, 29.25], [-0.24, 7.35, 28.57], [0.54, 6.16, 26.87], [-1.52, 6.56, 26.02], [-0.75, 5.37, 24.36], [-0.23, 7.35, 23.54], [0.53, 6.16, 21.87], [-1.51, 6.55, 21.03], [-0.74, 5.38, 19.3], [-0.18, 7.35, 18.61], [-2.29, 7.74, 29.25], [-5.37, 4.18, 28.57], [-1.01, 8.54, 26.87], [-3.06, 8.94, 26.02], [-2.29, 7.75, 24.36], [-5.37, 4.18, 23.54], [-1.0, 8.54, 21.87], [-3.06, 8.94, 21.04], [-2.31, 7.76, 19.39], [-5.37, 4.19, 18.45], [-3.32, 3.79, 29.25], [-2.81, 5.77, 28.57], [-2.03, 4.58, 26.87], [-4.09, 4.98, 26.02], [-3.32, 3.79, 24.36], [-2.8, 5.77, 23.54], [-2.03, 4.58, 21.86], [-4.08, 4.97, 21.04], [-3.31, 3.78, 19.35], [-2.8, 5.78, 18.53], [-3.83, 10.12, 29.25], [0.27, 1.01, 28.57], [-6.14, 5.37, 26.87], [2.59, 5.77, 26.02], [-3.83, 10.12, 24.36], [0.28, 1.02, 23.54], [-6.14, 5.37, 21.87], [2.6, 5.75, 21.08], [-3.83, 10.13, 19.35], [0.22, 1.01, 18.62], [-4.86, 6.16, 29.25], [-4.35, 8.14, 28.57], [-3.57, 6.96, 26.87], [-5.63, 7.35, 26.02], [-4.86, 6.16, 24.36], [-4.34, 8.14, 23.54], [-3.57, 6.96, 21.87], [-5.63, 7.36, 21.03], [-4.83, 6.16, 19.39], [-4.34, 8.13, 18.53], [-1.78, 1.41, 29.25], [-1.27, 3.39, 28.57], [-0.49, 2.2, 26.87], [-2.55, 2.6, 26.02], [-1.78, 1.41, 24.36], [-1.26, 3.39, 23.54], [-0.48, 2.21, 21.87], [-2.55, 2.62, 21.08], [-1.77, 1.41, 19.5], [-1.3, 3.38, 18.49], [0.79, 2.99, 29.25], [1.3, 4.97, 28.57], [2.08, 3.79, 26.87], [0.02, 4.18, 26.02], [0.79, 3.0, 24.36], [1.31, 4.97, 23.54], [2.07, 3.78, 21.86], [0.02, 4.18, 21.0], [0.79, 2.99, 19.3], [1.34, 4.98, 18.48]], "relaxed_positions_A": [[-1.81, 9.7, 6.59], [-3.61, 6.92, 7.71], [-3.6, 4.16, 9.69], [-1.8, 6.93, 10.78], [-1.8, 9.7, 13.04], [-3.6, 6.93, 13.73], [-3.39, 4.36, 16.31], [-1.69, 7.16, 16.44], [1.79, 4.16, 6.59], [-0.01, 1.38, 7.71], [-3.6, 9.7, 9.69], [-5.4, 6.93, 10.78], [1.81, 4.11, 12.95], [-0.07, 1.41, 13.7], [-3.79, 9.55, 16.29], [-5.5, 6.74, 16.45], [-1.81, 4.16, 6.59], [-0.01, 6.92, 7.71], [-0.01, 4.16, 9.69], [1.79, 6.93, 10.78], [-1.83, 4.18, 12.95], [0.07, 6.87, 13.7], [0.01, 4.17, 16.16], [-1.81, 1.4, 16.58], [-0.75, 5.37, 29.0], [-0.24, 7.35, 28.32], [0.53, 6.17, 26.61], [-1.52, 6.56, 25.77], [-0.75, 5.38, 24.11], [-0.23, 7.35, 23.29], [0.52, 6.16, 21.62], [-1.52, 6.56, 20.77], [-0.75, 5.38, 19.06], [-0.2, 7.35, 18.37], [-2.29, 7.75, 29.0], [-5.38, 4.18, 28.32], [-1.01, 8.54, 26.61], [-3.06, 8.94, 25.77], [-2.29, 7.75, 24.11], [-5.37, 4.19, 23.29], [-1.01, 8.54, 21.62], [-3.07, 8.95, 20.79], [-2.33, 7.78, 19.15], [-5.37, 4.19, 18.19], [-3.32, 3.79, 29.0], [-2.81, 5.77, 28.32], [-2.04, 4.58, 26.61], [-4.09, 4.98, 25.77], [-3.32, 3.79, 24.11], [-2.8, 5.77, 23.29], [-2.02, 4.59, 21.61], [-4.07, 4.97, 20.79], [-3.31, 3.75, 19.14], [-2.8, 5.79, 18.28], [-3.84, 10.12, 29.0], [0.27, 1.02, 28.32], [-6.14, 5.38, 26.61], [2.59, 5.77, 25.77], [-3.83, 10.13, 24.11], [0.28, 1.02, 23.29], [-6.14, 5.37, 21.62], [2.59, 5.76, 20.83], [-3.84, 10.16, 19.14], [0.23, 1.03, 18.38], [-4.86, 6.16, 29.0], [-4.35, 8.14, 28.32], [-3.58, 6.96, 26.61], [-5.63, 7.35, 25.77], [-4.86, 6.17, 24.11], [-4.34, 8.15, 23.29], [-3.57, 6.96, 21.61], [-5.62, 7.36, 20.78], [-4.81, 6.14, 19.15], [-4.35, 8.12, 18.27], [-1.78, 1.41, 29.0], [-1.27, 3.39, 28.32], [-0.49, 2.21, 26.61], [-2.55, 2.6, 25.77], [-1.78, 1.42, 24.11], [-1.26, 3.39, 23.29], [-0.48, 2.22, 21.62], [-2.55, 2.61, 20.83], [-1.78, 1.42, 19.25], [-1.32, 3.39, 18.23], [0.79, 3.0, 29.0], [1.3, 4.98, 28.32], [2.07, 3.79, 26.61], [0.02, 4.19, 25.77], [0.79, 3.0, 24.11], [1.31, 4.98, 23.29], [2.07, 3.78, 21.61], [0.02, 4.19, 20.75], [0.8, 2.99, 19.07], [1.35, 4.97, 18.23]], "largest_force_eV_per_A": 0.033}, "run_times": ["structure search with the learned potential PET-MAD and D3 (94 atoms): 157 s on 16 vCPUs (AMD EPYC).", "r²SCAN+rVV10 relaxation of a slab in our DFT code, 3 runs (24 to 94 atoms): 40 to 343 s each on 16 vCPUs (AMD EPYC, Intel Xeon).", "r²SCAN+rVV10 single point of a slab in our DFT code, 3 runs (24 to 94 atoms): 27 to 275 s each on 16 vCPUs (AMD EPYC, Intel Xeon)."]}